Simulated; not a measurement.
{"formula": "Fr2PoCl6", "space_group": "Fm-3m", "property": "Bader charges", "method": {"name": "r²SCAN+rVV10, with Bader's analysis of the density", "program": "our DFT code", "known_error": "In our tests on over 100 crystals, our DFT code's and VASP's mean charges of an element differed by 0.01 e in the median, and by about 0.3 e at most, in perchlorates, where our DFT code's match a calculation with all the electrons."}, "notes": ["A Bader charge is not an oxidation state: in a salt it's usually smaller, and in an alloy it also counts how the atoms share the space.", "Our own script averages the atoms' charges, and gives any maximum of the density on a bond between two like atoms of a non-metal or metalloid to those atoms.", "The values leave out spin–orbit coupling.", "The remaining notes are on the crystal's structure and ground state.", "Nearly all the compounds of Fr and Po from which the hull is built are copies of like elements' compounds, so a missing competing phase is likelier than usual.", "Without spin–orbit coupling, the gap in r²SCAN+rVV10 of a compound of Pb, Bi or Po can be far wider than the real one, as it is in PbTe and Bi₂Te₃.", "With spin–orbit coupling a gap in r²SCAN+rVV10 is usually too narrow, so it needn't be nearer the real one than the gap without."], "structure": {"cell": {"a": 10.579}, "sites": [["Fr", "8c", 0.25, 0.25, 0.25], ["Po", "4a", 0, 0, 0], ["Cl", "24e", 0.2469, 0, 0]], "relaxed_in": "r²SCAN+rVV10", "starting_structure": "a guess, made by putting other elements into another crystal's structure, with its cell estimated from like compounds, by learned potentials and a fit to DFT's volumes"}, "values": {"mean_charges_e": {"Fr": 0.89, "Po": 1.99, "Cl": -0.63}, "mean_basin_volumes_Å3": {"Fr": 41.0, "Po": 18.2, "Cl": 32.5}}, "ground_state": {"method": "r²SCAN+rVV10", "program": "our DFT code", "energy_above_hull_meV_per_atom": 0, "magnetic_order": "none"}, "run_times": {"this_property": ["Our DFT code, r²SCAN+rVV10 single point with Bader charges (9 atoms, 5×5×5 k-mesh): 24 s on 4 vCPUs (Intel Xeon)."]}}